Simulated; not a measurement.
{"material": "amorphous Be₀.₇Hf₀.₃O₁.₃ on InGaAs₂", "family": "amorphous insulators on silicon, germanium and other cubic channels", "design": {"channel": "InGaAs2", "host": "Be", "guest": "Hf", "share": 0.3, "nitrogen": 0}, "what": "one periodic stack of amorphous Be₀.₇Hf₀.₃O₁.₃ and InGaAs₂(001), with two interfaces", "formula": "Be53Ga24Hf23In24As40O111", "method": "A stack is periodic, with two abrupt interfaces on InGaAs₂(001), and has no native oxide, interlayer, hydrogen or fixed charge. Both of the channel's faces end in Ga and In. The insulator has just enough extra anions to take the electrons of the faces' cut bonds. The channel is an unstrained, ordered cell of eight atoms, and not a random alloy. The insulator was melted and quenched between the faces by the learned potential PET-MAD, with every mass set to 25 u, under restraints that keep the channel whole, its back bonds free of anions, the anions apart and the film unpolarised. Then r²SCAN relaxed it for up to about eight steps at one k-point, with the channel's inner planes held, and lined up the two sides by the potentials at their atoms. The insulator's edges are medians over 6 cells of the glass alone, which PET-MAD quenched and r²SCAN relaxed. They are from PBE0 with 1/ε∞ of exact exchange, in one snapshot of PET-MAD's zero-point and 300 K vibrations. The channel's edges are HSE06's at r²SCAN's lattice, with the valence edge raised as spin–orbit coupling raises r²SCAN's. The code is our DFT code, but for the channel's lattice and spin–orbit shift and the glass's ε∞, which are VASP's.", "check_against_measurements": {"summary": "This method failed its check, against internal photoemission from one group on 12 channels and photoemission from seven groups on silicon. Between channels, a change in the insulator's conduction edge over the channel's valence edge was 0.68 eV off (root mean square), where 0.5 was allowed and predicting no change gives 0.70. A change of insulator was 0.69 eV off for electrons, against 0.64, and 0.87 for holes, against 0.92. Without silica, both were about twice as far off as predicting no change. Against internal photoemission, the conduction edges of insulators other than silica lay 0.5 eV too low on silicon, on average, and 0.5 eV too high on germanium. Barriers for holes were 0.7 eV too high on average, and Al₂O₃'s and HfO₂'s on silicon 0.9 to 2.3 eV too high. Nine of the alloy channels weren't compared, SiGe among them. The channel's gap, which the barrier for electrons subtracts, is unchecked, as are the density, the permittivity and the bonds.", "properties": {}}, "caveats": ["The potential feels no long-range field, and it sets where the ions near the interface end up, and so the interface's dipole. Melting eight pairs again in r²SCAN moved their mean barriers by up to 0.7 eV, and the standard errors leave that out.", "A stack has a gap if r²SCAN gives it over 0.3 eV at its one k-point. The others are averaged in, and the mean is unsound if they are the majority.", "By our own rule, a cell is partly crystallised if its cations' strongest Bragg peak is over half a perfect crystal's. Glassy ones have 0.15 to 0.4 of it, and some lie between.", "The hybrid's gaps of these glasses can miss those of real films by about 2 eV either way. Silica's is 9.9 eV against a measured 8.9 (Afanas'ev and Stesmans, 2000)."], "this_stack": {"electron_barrier_ev": 3.536, "hole_barrier_ev": 3.055, "r2scan_gap_at_one_k_point_ev": 1.581}, "mean_of_all_stacks": {"electron_barrier_ev": 3.339, "hole_barrier_ev": 3.252, "percent_with_a_gap": 100.0}, "partly_crystallised": false, "strongest_bragg_peak_of_the_cations": 0.129, "mean_atom_of_the_channel_faces": {"bonds_to_insulator_anions": 2.125, "bonds_to_insulator_cations": 0.125, "bonds_along_the_face": 0.0, "share_with_under_four_bonds": 0.0}, "largest_force_left_ev_angstrom": 0.098, "quench_ps": 14.4, "structure_from_learned_potential": {"lattice_angstrom": [[11.782, 0.0, 0.0], [0.0, 11.782, 0.0], [0.0, 0.0, 31.227]], "sites_fractional": [["Ga", 0.0203, 0.0374, 0.4728], ["In", 0.2347, 0.241, 0.4745], ["Ga", 0.9744, 0.4878, 0.4641], ["In", 0.2498, 0.7531, 0.4706], ["Ga", 0.4707, 0.9805, 0.4672], ["In", 0.763, 0.2735, 0.4614], ["Ga", 0.5098, 0.5093, 0.4678], ["In", 0.736, 0.737, 0.4745], ["As", 0.1117, 0.3708, 0.4236], ["As", 0.3762, 0.1277, 0.4243], ["As", 0.1064, 0.8775, 0.4283], ["As", 0.3803, 0.6235, 0.4242], ["As", 0.6044, 0.3735, 0.4201], ["As", 0.899, 0.1382, 0.4205], ["As", 0.6178, 0.8775, 0.4265], ["As", 0.8818, 0.6355, 0.4234], ["Ga", 0.0057, 0.255, 0.3732], ["In", 0.246, 0.9968, 0.378], ["Ga", 0.0009, 0.7539, 0.3768], ["In", 0.2483, 0.4966, 0.3774], ["Ga", 0.4942, 0.2447, 0.3756], ["In", 0.7561, 0.0043, 0.3791], ["Ga", 0.502, 0.7503, 0.3779], ["In", 0.748, 0.5016, 0.377], ["As", 0.1151, 0.125, 0.3301], ["As", 0.385, 0.375, 0.3301], ["As", 0.1151, 0.625, 0.3301], ["As", 0.385, 0.875, 0.3301], ["As", 0.6151, 0.125, 0.3301], ["As", 0.885, 0.375, 0.3301], ["As", 0.6151, 0.625, 0.3301], ["As", 0.885, 0.875, 0.3301], ["Ga", 0.0, 0.0, 0.283], ["In", 0.25, 0.25, 0.283], ["Ga", 0.0, 0.5, 0.283], ["In", 0.25, 0.75, 0.283], ["Ga", 0.5, 0.0, 0.283], ["In", 0.75, 0.25, 0.283], ["Ga", 0.5, 0.5, 0.283], ["In", 0.75, 0.75, 0.283], ["As", 0.1151, 0.375, 0.2358], ["As", 0.385, 0.125, 0.2358], ["As", 0.1151, 0.875, 0.2358], ["As", 0.385, 0.625, 0.2358], ["As", 0.6151, 0.375, 0.2358], ["As", 0.885, 0.125, 0.2358], ["As", 0.6151, 0.875, 0.2358], ["As", 0.885, 0.625, 0.2358], ["Ga", 0.0, 0.25, 0.1886], ["In", 0.25, 0.0, 0.1886], ["Ga", 0.0, 0.75, 0.1886], ["In", 0.25, 0.5, 0.1886], ["Ga", 0.5, 0.25, 0.1886], ["In", 0.75, 0.0, 0.1886], ["Ga", 0.5, 0.75, 0.1886], ["In", 0.75, 0.5, 0.1886], ["As", 0.1151, 0.125, 0.1415], ["As", 0.385, 0.375, 0.1415], ["As", 0.1151, 0.625, 0.1415], ["As", 0.385, 0.875, 0.1415], ["As", 0.6151, 0.125, 0.1415], ["As", 0.885, 0.375, 0.1415], ["As", 0.6151, 0.625, 0.1415], ["As", 0.885, 0.875, 0.1415], ["Ga", 0.0004, 0.995, 0.0961], ["In", 0.2508, 0.2558, 0.0934], ["Ga", 0.0014, 0.499, 0.096], ["In", 0.261, 0.7401, 0.0919], ["Ga", 0.5122, 0.988, 0.0972], ["In", 0.7527, 0.2503, 0.0916], ["Ga", 0.4988, 0.4999, 0.0915], ["In", 0.7458, 0.7559, 0.0908], ["As", 0.1288, 0.3993, 0.0463], ["As", 0.4012, 0.1208, 0.0561], ["As", 0.1214, 0.8755, 0.0492], ["As", 0.3883, 0.6153, 0.0384], ["As", 0.6202, 0.3819, 0.0403], ["As", 0.896, 0.1202, 0.0469], ["As", 0.6237, 0.8948, 0.0425], ["As", 0.888, 0.6167, 0.0484], ["Ga", 0.0405, 0.2405, 0.0115], ["In", 0.2542, 0.0181, 0.0104], ["Ga", 0.0187, 0.7348, 0.0065], ["In", 0.2367, 0.512, 0.9795], ["Ga", 0.5184, 0.2236, 0.0048], ["In", 0.7637, 0.0439, 0.9845], ["Ga", 0.5129, 0.7534, 0.9986], ["In", 0.7426, 0.5279, 0.9917], ["Hf", 0.2636, 0.4901, 0.6352], ["O", 0.297, 0.7146, 0.5337], ["Hf", 0.2549, 0.7445, 0.9212], ["Be", 0.1341, 0.7937, 0.826], ["Hf", 0.0722, 0.7998, 0.6229], ["Be", 0.6248, 0.586, 0.806], ["Be", 0.3231, 0.905, 0.8371], ["O", 0.2257, 0.7169, 0.619], ["O", 0.8899, 0.1601, 0.7531], ["Be", 0.2169, 0.6669, 0.569], ["O", 0.0654, 0.1607, 0.8021], ["O", 0.7777, 0.0325, 0.5662], ["O", 0.5013, 0.0482, 0.5183], ["O", 0.507, 0.4636, 0.5259], ["Hf", 0.1063, 0.0873, 0.6793], ["O", 0.3088, 0.5847, 0.9218], ["O", 0.623, 0.1514, 0.9678], ["O", 0.283, 0.013, 0.9436], ["O", 0.1386, 0.3711, 0.7835], ["O", 0.6159, 0.4543, 0.8068], ["Be", 0.9122, 0.3488, 0.9304], ["O", 0.7791, 0.8903, 0.8085], ["Be", 0.5121, 0.7653, 0.7713], ["Be", 0.9071, 0.6018, 0.6312], ["Be", 0.4849, 0.8473, 0.6955], ["O", 0.7228, 0.903, 0.945], ["O", 0.398, 0.0066, 0.8163], ["O", 0.1793, 0.1784, 0.9922], ["Be", 0.1646, 0.2299, 0.7839], ["O", 0.1739, 0.1816, 0.6249], ["O", 0.9138, 0.8627, 0.8715], ["Hf", 0.9906, 0.7549, 0.9106], ["Hf", 0.9296, 0.2403, 0.8294], ["O", 0.317, 0.3541, 0.597], ["Be", 0.9031, 0.9715, 0.5569], ["Be", 0.3438, 0.7177, 0.6399], ["O", 0.6772, 0.2177, 0.7584], ["O", 0.2885, 0.1767, 0.7868], ["O", 0.6917, 0.1551, 0.5013], ["Be", 0.4349, 0.354, 0.537], ["O", 0.5535, 0.8405, 0.8072], ["Hf", 0.3541, 0.9899, 0.6456], ["Be", 0.5216, 0.9634, 0.8087], ["Be", 0.2847, 0.4687, 0.8923], ["Be", 0.5741, 0.1548, 0.5215], ["O", 0.798, 0.6797, 0.9132], ["Be", 0.529, 0.5968, 0.6345], ["Be", 0.977, 0.4273, 0.6338], ["O", 0.2429, 0.8454, 0.8048], ["O", 0.8242, 0.7057, 0.6237], ["O", 0.3864, 0.4312, 0.8509], ["O", 0.0537, 0.5725, 0.8028], ["Be", 0.4965, 0.3549, 0.8425], ["O", 0.613, 0.7904, 0.6889], ["O", 0.123, 0.6704, 0.9652], ["Hf", 0.6491, 0.5577, 0.5497], ["O", 0.0379, 0.5033, 0.5164], ["Be", 0.904, 0.8457, 0.8215], ["O", 0.1095, 0.3189, 0.561], ["O", 0.1689, 0.9498, 0.6356], ["Be", 0.9366, 0.9429, 0.7123], ["Be", 0.5733, 0.7873, 0.5853], ["O", 0.3921, 0.8073, 0.9594], ["O", 0.7138, 0.2355, 0.6198], ["O", 0.3581, 0.1637, 0.8795], ["O", 0.5664, 0.292, 0.8802], ["O", 0.6583, 0.6913, 0.9767], ["O", 0.4493, 0.2, 0.7308], ["O", 0.9427, 0.1417, 0.6707], ["O", 0.4786, 0.9856, 0.6941], ["Be", 0.0923, 0.2906, 0.612], ["O", 0.5069, 0.9749, 0.9193], ["Be", 0.3863, 0.9228, 0.9268], ["O", 0.6688, 0.8438, 0.8767], ["Be", 0.0792, 0.5896, 0.7028], ["Be", 0.0826, 0.5796, 0.8545], ["O", 0.8611, 0.3978, 0.491], ["O", 0.5759, 0.0456, 0.776], ["O", 0.872, 0.2148, 0.5454], ["O", 0.3125, 0.3487, 0.5168], ["O", 0.5576, 0.0365, 0.5999], ["O", 0.8092, 0.9546, 0.7233], ["O", 0.3153, 0.6397, 0.7858], ["Hf", 0.2767, 0.4896, 0.8063], ["O", 0.7226, 0.4465, 0.5873], ["O", 0.8704, 0.4905, 0.6593], ["O", 0.2682, 0.0376, 0.7011], ["O", 0.1174, 0.8701, 0.9274], ["O", 0.413, 0.824, 0.7448], ["O", 0.9457, 0.3035, 0.614], ["Be", 0.9783, 0.1691, 0.9233], ["Be", 0.1549, 0.9946, 0.9251], ["O", 0.2045, 0.5434, 0.6941], ["O", 0.3747, 0.8714, 0.4874], ["O", 0.4004, 0.8255, 0.6546], ["Be", 0.0212, 0.4548, 0.7792], ["O", 0.8239, 0.7234, 0.7077], ["Hf", 0.7142, 0.3931, 0.6499], ["O", 0.1401, 0.1068, 0.5055], ["O", 0.686, 0.8458, 0.5988], ["O", 0.8378, 0.4589, 0.9372], ["O", 0.0134, 0.7961, 0.8036], ["O", 0.1842, 0.496, 0.8604], ["O", 0.8555, 0.0798, 0.8289], ["Hf", 0.7388, 0.3681, 0.7782], ["O", 0.7647, 0.0087, 0.6419], ["O", 0.1383, 0.72, 0.8684], ["Hf", 0.39, 0.0374, 0.745], ["O", 0.7735, 0.5051, 0.7374], ["Be", 0.0158, 0.113, 0.7598], ["O", 0.9069, 0.782, 0.9677], ["O", 0.124, 0.2152, 0.722], ["Be", 0.6692, 0.2291, 0.8614], ["Be", 0.6884, 0.9821, 0.5995], ["O", 0.3121, 0.3385, 0.6749], ["Be", 0.3126, 0.7636, 0.7745], ["O", 0.9017, 0.006, 0.5074], ["Be", 0.4691, 0.9867, 0.5625], ["Be", 0.3809, 0.2718, 0.7695], ["Hf", 0.1613, 0.0455, 0.5688], ["O", 0.0382, 0.0059, 0.731], ["O", 0.7587, 0.6935, 0.5392], ["Be", 0.8808, 0.2111, 0.7069], ["Hf", 0.5151, 0.1495, 0.9124], ["Hf", 0.9458, 0.3682, 0.5503], ["O", 0.9209, 0.841, 0.5694], ["O", 0.4145, 0.2232, 0.9586], ["O", 0.9621, 0.2635, 0.9625], ["Hf", 0.1799, 0.3809, 0.7175], ["O", 0.6577, 0.0988, 0.874], ["O", 0.6916, 0.6723, 0.8336], ["Be", 0.8022, 0.766, 0.5796], ["O", 0.7597, 0.2806, 0.8343], ["O", 0.9597, 0.8624, 0.6721], ["O", 0.3334, 0.0171, 0.5807], ["O", 0.8173, 0.3239, 0.7005], ["Hf", 0.7598, 0.0493, 0.7722], ["Be", 0.9564, 0.7317, 0.6971], ["O", 0.1092, 0.3946, 0.646], ["O", 0.9665, 0.5124, 0.592], ["Be", 0.4357, 0.271, 0.6849], ["O", 0.0149, 0.4685, 0.7245], ["Hf", 0.6821, 0.6356, 0.7142], ["O", 0.2014, 0.5267, 0.5744], ["O", 0.9778, 0.5914, 0.8879], ["O", 0.0772, 0.6958, 0.5632], ["O", 0.019, 0.6576, 0.6561], ["O", 0.1051, 0.1147, 0.914], ["Be", 0.028, 0.6827, 0.7782], ["Be", 0.7167, 0.7156, 0.8781], ["Be", 0.2315, 0.3858, 0.5569], ["O", 0.3309, 0.3888, 0.7558], ["Be", 0.6715, 0.8102, 0.8253], ["O", 0.3997, 0.169, 0.6439], ["Hf", 0.7655, 0.8469, 0.663], ["O", 0.5773, 0.6516, 0.7638], ["Be", 0.8026, 0.1081, 0.5255], ["Be", 0.6117, 0.8992, 0.9168], ["O", 0.4004, 0.5974, 0.6413], ["Hf", 0.5469, 0.2033, 0.6113], ["O", 0.5504, 0.3213, 0.6612], ["Be", 0.3862, 0.8103, 0.532], ["O", 0.0442, 0.6935, 0.7307], ["O", 0.911, 0.3827, 0.7934], ["Be", 0.064, 0.5606, 0.561], ["O", 0.9949, 0.0485, 0.5881], ["Hf", 0.7953, 0.9889, 0.8796], ["Be", 0.7671, 0.7667, 0.9555], ["O", 0.4798, 0.85, 0.5618], ["Hf", 0.2515, 0.2076, 0.9318], ["O", 0.9506, 0.2806, 0.8889], ["O", 0.6351, 0.5931, 0.4838], ["Be", 0.5545, 0.1866, 0.7699], ["O", 0.8729, 0.0757, 0.9251], ["O", 0.2422, 0.376, 0.9302], ["O", 0.6225, 0.5439, 0.6639], ["O", 0.1247, 0.8953, 0.548], ["Be", 0.883, 0.4513, 0.7088], ["Be", 0.3711, 0.1516, 0.8285], ["O", 0.5657, 0.6534, 0.5911], ["Be", 0.2961, 0.2563, 0.6321], ["Hf", 0.8611, 0.1428, 0.6113], ["Be", 0.0302, 0.807, 0.5447], ["Be", 0.8653, 0.5623, 0.909], ["O", 0.4758, 0.2465, 0.8076], ["O", 0.5171, 0.2513, 0.5513], ["O", 0.3312, 0.8638, 0.8834]]}, "structure_after_r2scan": {"lattice_angstrom": [[11.782, 0.0, 0.0], [0.0, 11.782, 0.0], [0.0, 0.0, 31.227]], "sites_fractional": [["Ga", 0.0131, 0.0363, 0.474], ["In", 0.2311, 0.2358, 0.476], ["Ga", 0.9725, 0.4848, 0.4648], ["In", 0.249, 0.7503, 0.4707], ["Ga", 0.4673, 0.9785, 0.4689], ["In", 0.7601, 0.2719, 0.4641], ["Ga", 0.5074, 0.5084, 0.468], ["In", 0.734, 0.7336, 0.4751], ["As", 0.1091, 0.3668, 0.4246], ["As", 0.3751, 0.1268, 0.4252], ["As", 0.1023, 0.8754, 0.4298], ["As", 0.3791, 0.6224, 0.424], ["As", 0.6031, 0.3712, 0.4211], ["As", 0.8943, 0.1376, 0.4211], ["As", 0.6145, 0.8748, 0.4278], ["As", 0.882, 0.6348, 0.4243], ["Ga", 0.0035, 0.2528, 0.3736], ["In", 0.2438, 0.995, 0.379], ["Ga", 0.9999, 0.7528, 0.377], ["In", 0.2459, 0.494, 0.3779], ["Ga", 0.4931, 0.2437, 0.3759], ["In", 0.7523, 0.0011, 0.3798], ["Ga", 0.5011, 0.7497, 0.3781], ["In", 0.7473, 0.5004, 0.3779], ["As", 0.1151, 0.125, 0.3301], ["As", 0.385, 0.375, 0.3301], ["As", 0.1151, 0.625, 0.3301], ["As", 0.385, 0.875, 0.3301], ["As", 0.6151, 0.125, 0.3301], ["As", 0.885, 0.375, 0.3301], ["As", 0.6151, 0.625, 0.3301], ["As", 0.885, 0.875, 0.3301], ["Ga", 0.0, 0.0, 0.283], ["In", 0.25, 0.25, 0.283], ["Ga", 0.0, 0.5, 0.283], ["In", 0.25, 0.75, 0.283], ["Ga", 0.5, 0.0, 0.283], ["In", 0.75, 0.25, 0.283], ["Ga", 0.5, 0.5, 0.283], ["In", 0.75, 0.75, 0.283], ["As", 0.1151, 0.375, 0.2358], ["As", 0.385, 0.125, 0.2358], ["As", 0.1151, 0.875, 0.2358], ["As", 0.385, 0.625, 0.2358], ["As", 0.6151, 0.375, 0.2358], ["As", 0.885, 0.125, 0.2358], ["As", 0.6151, 0.875, 0.2358], ["As", 0.885, 0.625, 0.2358], ["Ga", 0.0, 0.25, 0.1886], ["In", 0.25, 0.0, 0.1886], ["Ga", 0.0, 0.75, 0.1886], ["In", 0.25, 0.5, 0.1886], ["Ga", 0.5, 0.25, 0.1886], ["In", 0.75, 0.0, 0.1886], ["Ga", 0.5, 0.75, 0.1886], ["In", 0.75, 0.5, 0.1886], ["As", 0.1151, 0.125, 0.1415], ["As", 0.385, 0.375, 0.1415], ["As", 0.1151, 0.625, 0.1415], ["As", 0.385, 0.875, 0.1415], ["As", 0.6151, 0.125, 0.1415], ["As", 0.885, 0.375, 0.1415], ["As", 0.6151, 0.625, 0.1415], ["As", 0.885, 0.875, 0.1415], ["Ga", 0.9991, 0.9958, 0.0963], ["In", 0.2484, 0.2574, 0.0939], ["Ga", 0.9987, 0.5009, 0.0961], ["In", 0.2596, 0.7408, 0.0922], ["Ga", 0.5107, 0.9896, 0.0976], ["In", 0.7503, 0.2521, 0.092], ["Ga", 0.4971, 0.5009, 0.0917], ["In", 0.7438, 0.7574, 0.0911], ["As", 0.1251, 0.3994, 0.0475], ["As", 0.3955, 0.1199, 0.0576], ["As", 0.1167, 0.8738, 0.05], ["As", 0.3828, 0.613, 0.0392], ["As", 0.6159, 0.3815, 0.0413], ["As", 0.8909, 0.1194, 0.0481], ["As", 0.6206, 0.8955, 0.043], ["As", 0.8812, 0.6157, 0.0492], ["Ga", 0.034, 0.2405, 0.0134], ["In", 0.2488, 0.0167, 0.012], ["Ga", 0.0106, 0.7348, 0.0078], ["In", 0.2249, 0.5126, 0.9812], ["Ga", 0.5108, 0.2235, 0.0068], ["In", 0.7563, 0.0444, 0.9863], ["Ga", 0.5057, 0.7528, 0.0004], ["In", 0.7345, 0.5287, 0.9925], ["Hf", 0.2568, 0.4901, 0.6362], ["O", 0.2907, 0.7143, 0.5348], ["Hf", 0.2452, 0.7433, 0.9234], ["Be", 0.1228, 0.794, 0.828], ["Hf", 0.0661, 0.8065, 0.6228], ["Be", 0.6232, 0.5955, 0.8058], ["Be", 0.3121, 0.9053, 0.8398], ["O", 0.2165, 0.7202, 0.6193], ["O", 0.8772, 0.1624, 0.7556], ["Be", 0.2082, 0.6676, 0.5695], ["O", 0.0531, 0.1616, 0.8037], ["O", 0.7704, 0.0332, 0.5676], ["O", 0.493, 0.0485, 0.52], ["O", 0.4993, 0.4645, 0.5264], ["Hf", 0.0969, 0.0879, 0.683], ["O", 0.297, 0.5829, 0.9237], ["O", 0.6147, 0.1516, 0.9699], ["O", 0.2757, 0.012, 0.9455], ["O", 0.1265, 0.3733, 0.7844], ["O", 0.621, 0.4673, 0.8033], ["Be", 0.905, 0.3503, 0.9324], ["O", 0.7687, 0.8935, 0.8097], ["Be", 0.5027, 0.772, 0.7734], ["Be", 0.8989, 0.6034, 0.6317], ["Be", 0.4775, 0.85, 0.6953], ["O", 0.715, 0.9028, 0.9474], ["O", 0.3856, 0.0073, 0.8195], ["O", 0.1729, 0.177, 0.9952], ["Be", 0.1511, 0.2266, 0.7813], ["O", 0.1652, 0.1816, 0.6283], ["O", 0.9037, 0.8646, 0.8729], ["Hf", 0.9806, 0.7576, 0.9119], ["Hf", 0.9184, 0.2449, 0.831], ["O", 0.3101, 0.3522, 0.5993], ["Be", 0.8954, 0.9721, 0.5588], ["Be", 0.3342, 0.7193, 0.6406], ["O", 0.6641, 0.2186, 0.7603], ["O", 0.2751, 0.1747, 0.7884], ["O", 0.6846, 0.152, 0.5023], ["Be", 0.4304, 0.3533, 0.5366], ["O", 0.5419, 0.8441, 0.8106], ["Hf", 0.3442, 0.9918, 0.6478], ["Be", 0.5098, 0.9669, 0.8122], ["Be", 0.2689, 0.4666, 0.8945], ["Be", 0.5669, 0.1545, 0.5225], ["O", 0.7863, 0.6805, 0.9155], ["Be", 0.5203, 0.5998, 0.6361], ["Be", 0.9688, 0.4272, 0.6339], ["O", 0.2315, 0.8463, 0.8074], ["O", 0.8135, 0.7055, 0.6247], ["O", 0.3661, 0.4241, 0.855], ["O", 0.0468, 0.575, 0.8036], ["Be", 0.464, 0.3361, 0.8495], ["O", 0.6031, 0.7929, 0.6892], ["O", 0.1147, 0.6697, 0.9674], ["Hf", 0.6392, 0.56, 0.551], ["O", 0.0381, 0.4954, 0.5171], ["Be", 0.8929, 0.8473, 0.8227], ["O", 0.1064, 0.3115, 0.563], ["O", 0.1598, 0.9531, 0.6392], ["Be", 0.9237, 0.9462, 0.7131], ["Be", 0.5643, 0.7897, 0.5869], ["O", 0.3832, 0.8056, 0.9618], ["O", 0.7043, 0.2379, 0.6219], ["O", 0.3484, 0.1654, 0.8816], ["O", 0.5535, 0.2917, 0.883], ["O", 0.6517, 0.6916, 0.9799], ["O", 0.4384, 0.2009, 0.7334], ["O", 0.9333, 0.1433, 0.6731], ["O", 0.47, 0.9869, 0.6959], ["Be", 0.085, 0.2895, 0.6141], ["O", 0.4989, 0.9729, 0.9221], ["Be", 0.378, 0.9203, 0.9288], ["O", 0.6611, 0.8476, 0.8786], ["Be", 0.0695, 0.5933, 0.7024], ["Be", 0.0703, 0.5811, 0.8558], ["O", 0.8568, 0.3994, 0.492], ["O", 0.5627, 0.0472, 0.7787], ["O", 0.8637, 0.2154, 0.5456], ["O", 0.3064, 0.3447, 0.5186], ["O", 0.5497, 0.0406, 0.6013], ["O", 0.7967, 0.9586, 0.7245], ["O", 0.3036, 0.6403, 0.7893], ["Hf", 0.261, 0.4894, 0.8088], ["O", 0.7074, 0.4492, 0.5897], ["O", 0.8633, 0.4898, 0.6592], ["O", 0.2588, 0.0368, 0.704], ["O", 0.1077, 0.8705, 0.9302], ["O", 0.4013, 0.8286, 0.7479], ["O", 0.9398, 0.3024, 0.6147], ["Be", 0.9695, 0.17, 0.9254], ["Be", 0.1474, 0.9942, 0.9272], ["O", 0.1951, 0.5462, 0.6945], ["O", 0.3696, 0.8706, 0.489], ["O", 0.39, 0.8269, 0.6565], ["Be", 0.0118, 0.4575, 0.7798], ["O", 0.8152, 0.728, 0.7085], ["Hf", 0.7036, 0.3958, 0.6519], ["O", 0.1345, 0.1015, 0.5075], ["O", 0.6771, 0.8486, 0.5998], ["O", 0.8312, 0.4606, 0.939], ["O", 0.0021, 0.7953, 0.8055], ["O", 0.1681, 0.4951, 0.8632], ["O", 0.8455, 0.0823, 0.8305], ["Hf", 0.733, 0.3707, 0.7772], ["O", 0.7545, 0.0118, 0.6433], ["O", 0.1286, 0.7212, 0.8706], ["Hf", 0.3808, 0.0342, 0.7473], ["O", 0.7688, 0.5096, 0.736], ["Be", 0.9966, 0.1061, 0.7648], ["O", 0.8986, 0.7829, 0.9696], ["O", 0.1205, 0.2172, 0.7245], ["Be", 0.6573, 0.2323, 0.8627], ["Be", 0.6792, 0.985, 0.6006], ["O", 0.304, 0.3402, 0.6773], ["Be", 0.3019, 0.7645, 0.7772], ["O", 0.8959, 0.0056, 0.5093], ["Be", 0.4596, 0.9897, 0.5644], ["Be", 0.3671, 0.2699, 0.7715], ["Hf", 0.1518, 0.0503, 0.5714], ["O", 0.0249, 0.0062, 0.7343], ["O", 0.7498, 0.6947, 0.5406], ["Be", 0.8711, 0.2124, 0.7091], ["Hf", 0.506, 0.1465, 0.9151], ["Hf", 0.9439, 0.3654, 0.5506], ["O", 0.912, 0.8409, 0.5711], ["O", 0.4052, 0.2212, 0.9612], ["O", 0.9549, 0.2652, 0.9647], ["Hf", 0.1709, 0.3845, 0.7187], ["O", 0.648, 0.1015, 0.8762], ["O", 0.6866, 0.6793, 0.835], ["Be", 0.7932, 0.7666, 0.5808], ["O", 0.7483, 0.2824, 0.835], ["O", 0.9502, 0.8671, 0.6729], ["O", 0.3239, 0.0217, 0.5829], ["O", 0.8084, 0.3255, 0.7032], ["Hf", 0.7459, 0.052, 0.7735], ["Be", 0.9477, 0.7355, 0.697], ["O", 0.1007, 0.3949, 0.6473], ["O", 0.9593, 0.5108, 0.5919], ["Be", 0.4271, 0.2706, 0.6872], ["O", 0.0056, 0.4717, 0.7253], ["Hf", 0.6741, 0.6392, 0.7153], ["O", 0.1945, 0.5259, 0.5761], ["O", 0.9654, 0.5947, 0.8885], ["O", 0.0691, 0.693, 0.5618], ["O", 0.0089, 0.6609, 0.6564], ["O", 0.0959, 0.114, 0.917], ["Be", 0.019, 0.6847, 0.7785], ["Be", 0.7092, 0.72, 0.8797], ["Be", 0.2268, 0.3807, 0.5587], ["O", 0.3206, 0.3893, 0.759], ["Be", 0.662, 0.8148, 0.827], ["O", 0.3913, 0.17, 0.6468], ["Hf", 0.7558, 0.8492, 0.6634], ["O", 0.5721, 0.6623, 0.765], ["Be", 0.7956, 0.1068, 0.5264], ["Be", 0.6049, 0.8995, 0.9191], ["O", 0.3914, 0.5993, 0.6424], ["Hf", 0.5371, 0.2068, 0.6129], ["O", 0.5403, 0.3225, 0.6635], ["Be", 0.3785, 0.8114, 0.5339], ["O", 0.0348, 0.6966, 0.7311], ["O", 0.9024, 0.387, 0.795], ["Be", 0.0578, 0.5588, 0.5611], ["O", 0.9851, 0.0502, 0.5901], ["Hf", 0.7864, 0.9926, 0.8812], ["Be", 0.7587, 0.7676, 0.9576], ["O", 0.4692, 0.853, 0.5646], ["Hf", 0.2423, 0.2077, 0.9344], ["O", 0.9405, 0.2807, 0.8909], ["O", 0.6302, 0.5933, 0.4848], ["Be", 0.5415, 0.1884, 0.7717], ["O", 0.8635, 0.0775, 0.9276], ["O", 0.2293, 0.3752, 0.9332], ["O", 0.6119, 0.5459, 0.6659], ["O", 0.1157, 0.8928, 0.5569], ["Be", 0.8758, 0.4545, 0.7089], ["Be", 0.3557, 0.148, 0.8302], ["O", 0.5575, 0.6562, 0.5928], ["Be", 0.2877, 0.2565, 0.635], ["Hf", 0.8509, 0.1443, 0.6129], ["Be", 0.0216, 0.806, 0.5466], ["Be", 0.8543, 0.564, 0.9101], ["O", 0.4602, 0.2441, 0.8105], ["O", 0.5109, 0.252, 0.552], ["O", 0.3221, 0.8633, 0.8858]]}, "definitions": "The barrier for holes is the channel's valence edge less the insulator's, and that for electrons is the insulator's conduction edge less the channel's. By our own rule, the glass's valence edge passes over one filled level for every 20 anions, which in oxides usually puts it 0.2 to 0.7 eV under the highest, and with nitrogen can put it further. Its conduction edge passes over up to as many empty levels that are spread over fewer than ten atoms.", "run_times": ["r²SCAN and HSE06 on the channel's crystal in our DFT code (8 atoms): 279 s on 16 vCPUs (AMD EPYC).", "melt, quench and vibrations of the glass with PET-MAD, 6 runs (124 atoms): 1,548 to 3,564 s each on 4 vCPUs (AMD EPYC, Intel Xeon).", "r²SCAN relaxation of the glass in our DFT code, 6 runs (124 atoms): 141 to 421 s each on 16 vCPUs (AMD EPYC, Intel Xeon).", "levels of the glass in our DFT code, once with HSE06 and twice with dielectric-dependent PBE0, 6 runs (124 atoms): 295 to 444 s each on 16 vCPUs (AMD EPYC).", "melt and quench of the insulator on the channel with PET-MAD, 10 runs (275 atoms): 703 to 1,201 s each on 16 vCPUs (AMD EPYC, Intel Xeon).", "r²SCAN relaxation of the stack in our DFT code, 10 runs (275 atoms): 259 to 824 s each on 16 vCPUs (AMD EPYC, Intel Xeon)."]}